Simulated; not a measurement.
{"series": "The ions of Fe(CO)2X, in the gas", "what_changes": "the ligand X", "about": "These values are gathered from the members' own records, and the series may have further members that aren't given here. A pair of members is compared in the methods that have both. The methods disagree on it if two put it in opposite orders, each by more than any stated margin, and it's otherwise too close to tell if one is within that margin. Signs are counted likewise. A percentage is null where the mean size is within the margin. Agreement between methods doesn't show that they're right.", "quantities": [{"quantity": "the vertical ionisation energy, in eV", "methods_and_checks": ["Single points in PySCF, in a triple-zeta basis with diffuse functions (quadruple zeta for CCSD(T)), on ωB97X-D3(BJ) structures, with a shared spin–orbit shift and, unless the value is vertical, zero-point energy. A member may never have been made. The check that follows covers only the members that are marked as within it. On 24 measured vertical ionisation energies of transition metals' compounds (d⁰ and d¹⁰ halides and oxides, metallocenes and two carbonyls), ωB97M-V is off by a mean of 0.22 eV (2.3%), which passes the limit of 5% that was set beforehand, as do its trends."], "members": [{"member": "FeCp(CO)2 (X = Cp)", "note": "In the reference determinant of B2GP-PLYP-D3(BJ), FeCp(CO)2 is a mixture of spins (⟨S²⟩ is 1.00, against 0.75 for a pure doublet), which makes B2GP-PLYP-D3(BJ) less sure.", "ωB97M-V": 7.36, "PBE0-D3(BJ)": 7.39, "r²SCAN-D4": 7.64, "B2GP-PLYP-D3(BJ)": 7.76}, {"member": "FeH(CO)2 (X = H)", "note": "The methods disagree on the spin of FeH(CO)2: the doublet is lower in r²SCAN-D4 and B2GP-PLYP-D3(BJ), by up to 0.33 eV. The relaxed FeH(CO)2 is taken as the quartet in every method. In the reference determinant of B2GP-PLYP-D3(BJ), FeH(CO)2 is a mixture of spins (⟨S²⟩ is 4.09, against 3.75 for a pure quartet), which makes B2GP-PLYP-D3(BJ) less sure.", "ωB97M-V": 7.89, "PBE0-D3(BJ)": 8.01, "r²SCAN-D4": 8.23, "B2GP-PLYP-D3(BJ)": 7.89, "CCSD(T)": 7.81}, {"member": "FeF(CO)2 (X = F)", "note": "The methods disagree on the spin of FeF(CO)2: the doublet is lower in r²SCAN-D4 and B2GP-PLYP-D3(BJ), by up to 0.37 eV. The relaxed FeF(CO)2 is taken as the quartet in every method. In the reference determinant of CCSD(T), FeF(CO)2 is a mixture of spins (⟨S²⟩ is 4.07, against 3.75 for a pure quartet), which makes CCSD(T) and B2GP-PLYP-D3(BJ) less sure.", "ωB97M-V": 8.08, "PBE0-D3(BJ)": 8.25, "r²SCAN-D4": 8.51, "B2GP-PLYP-D3(BJ)": 7.92, "CCSD(T)": 7.99}, {"member": "FeCl(CO)2 (X = Cl)", "note": "The methods disagree on the spin of FeCl(CO)2: the doublet is lower in r²SCAN-D4 and B2GP-PLYP-D3(BJ), by up to 0.22 eV. The relaxed FeCl(CO)2 is taken as the quartet in every method. In the reference determinant of B2GP-PLYP-D3(BJ), FeCl(CO)2 is a mixture of spins (⟨S²⟩ is 4.12, against 3.75 for a pure quartet), which makes B2GP-PLYP-D3(BJ) less sure.", "ωB97M-V": 8.21, "PBE0-D3(BJ)": 8.3, "r²SCAN-D4": 8.5, "B2GP-PLYP-D3(BJ)": 8.15, "CCSD(T)": 8.1}, {"member": "FeBr(CO)2 (X = Br)", "note": "The methods disagree on the spin of FeBr(CO)2: the doublet is lower in r²SCAN-D4 and B2GP-PLYP-D3(BJ), by up to 0.14 eV. The relaxed FeBr(CO)2 is taken as the quartet in every method. In the reference determinant of B2GP-PLYP-D3(BJ), FeBr(CO)2 is a mixture of spins (⟨S²⟩ is 4.08, against 3.75 for a pure quartet), which makes B2GP-PLYP-D3(BJ) less sure.", "ωB97M-V": 8.2, "PBE0-D3(BJ)": 8.25, "r²SCAN-D4": 8.42, "B2GP-PLYP-D3(BJ)": 8.19, "CCSD(T)": 8.08}, {"member": "FeI(CO)2 (X = I)", "ωB97M-V": 8.16, "PBE0-D3(BJ)": 8.16, "r²SCAN-D4": 8.26, "B2GP-PLYP-D3(BJ)": 8.21, "CCSD(T)": 7.99}], "agreement": {"margin": 0.05, "all methods": {"on_each_member's_sign": {"agree": 6, "disagree": 0}, "on_each_pair's_order": {"agree": 7, "disagree": 3, "too_close_to_tell": 5}}, "PBE0-D3(BJ) against ωB97M-V": {"on_each_member's_sign": {"agree": 6, "disagree": 0}, "on_each_pair's_order": {"agree": 9, "disagree": 1, "too_close_to_tell": 5}, "mean_difference": 0.0767, "mean_absolute_difference_as_percent_of_the_mean_size": 1.0, "mean_absolute_difference_in_changes_between_members_as_percent_of_their_mean_size": 22.1}, "r²SCAN-D4 against ωB97M-V": {"on_each_member's_sign": {"agree": 6, "disagree": 0}, "on_each_pair's_order": {"agree": 8, "disagree": 2, "too_close_to_tell": 5}, "mean_difference": 0.277, "mean_absolute_difference_as_percent_of_the_mean_size": 3.5, "mean_absolute_difference_in_changes_between_members_as_percent_of_their_mean_size": 38.4}, "B2GP-PLYP-D3(BJ) against ωB97M-V": {"on_each_member's_sign": {"agree": 6, "disagree": 0}, "on_each_pair's_order": {"agree": 11, "disagree": 0, "too_close_to_tell": 4}, "mean_difference": 0.0367, "mean_absolute_difference_as_percent_of_the_mean_size": 1.4, "mean_absolute_difference_in_changes_between_members_as_percent_of_their_mean_size": 59.7}, "CCSD(T) against ωB97M-V": {"on_each_member's_sign": {"agree": 5, "disagree": 0}, "on_each_pair's_order": {"agree": 6, "disagree": 0, "too_close_to_tell": 4}, "mean_difference": -0.114, "mean_absolute_difference_as_percent_of_the_mean_size": 1.4, "mean_absolute_difference_in_changes_between_members_as_percent_of_their_mean_size": 27.6}}}, {"quantity": "the adiabatic ionisation energy, in eV", "methods_and_checks": ["Single points in PySCF, in a triple-zeta basis with diffuse functions (quadruple zeta for CCSD(T)), on ωB97X-D3(BJ) structures, with a shared spin–orbit shift and, unless the value is vertical, zero-point energy. A member may never have been made. Each ion has the lowest form that any start reached. Other isomers weren't searched for, and may lie lower. The check that follows covers only the members that are marked as within it. On 23 measured adiabatic ionisation energies of transition metals' compounds (small oxides, carbonyls, Cp compounds and three monofluorides), ωB97M-V is off by a mean of 0.22 eV (2.9%), which passes the limit of 5% that was set beforehand, as do its trends."], "members": [{"member": "FeCp(CO)2 (X = Cp)", "note": "It's within the check. In the reference determinant of B2GP-PLYP-D3(BJ), FeCp(CO)2 is a mixture of spins (⟨S²⟩ is 1.00, against 0.75 for a pure doublet), which makes B2GP-PLYP-D3(BJ) less sure.", "ωB97M-V": 6.82, "PBE0-D3(BJ)": 7.0, "r²SCAN-D4": 7.4, "B2GP-PLYP-D3(BJ)": 7.51}, {"member": "FeH(CO)2 (X = H)", "note": "The methods disagree on the spin of FeH(CO)2: the doublet is lower in r²SCAN-D4 and B2GP-PLYP-D3(BJ), by up to 0.33 eV. The relaxed FeH(CO)2 is taken as the quartet in every method. In the reference determinant of B2GP-PLYP-D3(BJ), FeH(CO)2 is a mixture of spins (⟨S²⟩ is 4.09, against 3.75 for a pure quartet), which makes B2GP-PLYP-D3(BJ) less sure. Its own record has more doubts.", "ωB97M-V": 7.32, "PBE0-D3(BJ)": 7.45, "r²SCAN-D4": 7.54, "B2GP-PLYP-D3(BJ)": 7.17, "CCSD(T)": 7.27}, {"member": "FeF(CO)2 (X = F)", "note": "The methods disagree on the spin of FeF(CO)2: the doublet is lower in r²SCAN-D4 and B2GP-PLYP-D3(BJ), by up to 0.37 eV. The relaxed FeF(CO)2 is taken as the quartet in every method. In the reference determinant of CCSD(T), FeF(CO)2 is a mixture of spins (⟨S²⟩ is 4.07, against 3.75 for a pure quartet), which makes CCSD(T) and B2GP-PLYP-D3(BJ) less sure.", "ωB97M-V": 7.47, "PBE0-D3(BJ)": 7.72, "r²SCAN-D4": 8.18, "B2GP-PLYP-D3(BJ)": 7.34, "CCSD(T)": 7.46}, {"member": "FeCl(CO)2 (X = Cl)", "note": "The methods disagree on the spin of FeCl(CO)2: the doublet is lower in r²SCAN-D4 and B2GP-PLYP-D3(BJ), by up to 0.22 eV. The relaxed FeCl(CO)2 is taken as the quartet in every method. In the reference determinant of B2GP-PLYP-D3(BJ), FeCl(CO)2 is a mixture of spins (⟨S²⟩ is 4.12, against 3.75 for a pure quartet), which makes B2GP-PLYP-D3(BJ) less sure.", "ωB97M-V": 7.7, "PBE0-D3(BJ)": 7.87, "r²SCAN-D4": 8.26, "B2GP-PLYP-D3(BJ)": 7.69, "CCSD(T)": 7.7}, {"member": "FeBr(CO)2 (X = Br)", "note": "The methods disagree on the spin of FeBr(CO)2: the doublet is lower in r²SCAN-D4 and B2GP-PLYP-D3(BJ), by up to 0.14 eV. The relaxed FeBr(CO)2 is taken as the quartet in every method. In the reference determinant of B2GP-PLYP-D3(BJ), FeBr(CO)2 is a mixture of spins (⟨S²⟩ is 4.08, against 3.75 for a pure quartet), which makes B2GP-PLYP-D3(BJ) less sure.", "ωB97M-V": 7.72, "PBE0-D3(BJ)": 7.86, "r²SCAN-D4": 8.21, "B2GP-PLYP-D3(BJ)": 7.76, "CCSD(T)": 7.71}, {"member": "FeI(CO)2 (X = I)", "ωB97M-V": 7.74, "PBE0-D3(BJ)": 7.82, "r²SCAN-D4": 8.1, "B2GP-PLYP-D3(BJ)": 7.85, "CCSD(T)": 7.7}], "agreement": {"margin": 0.05, "all methods": {"on_each_member's_sign": {"agree": 6, "disagree": 0}, "on_each_pair's_order": {"agree": 8, "disagree": 5, "too_close_to_tell": 2}}, "PBE0-D3(BJ) against ωB97M-V": {"on_each_member's_sign": {"agree": 6, "disagree": 0}, "on_each_pair's_order": {"agree": 12, "disagree": 0, "too_close_to_tell": 3}, "mean_difference": 0.158, "mean_absolute_difference_as_percent_of_the_mean_size": 2.1, "mean_absolute_difference_in_changes_between_members_as_percent_of_their_mean_size": 17.1}, "r²SCAN-D4 against ωB97M-V": {"on_each_member's_sign": {"agree": 6, "disagree": 0}, "on_each_pair's_order": {"agree": 10, "disagree": 1, "too_close_to_tell": 4}, "mean_difference": 0.487, "mean_absolute_difference_as_percent_of_the_mean_size": 6.5, "mean_absolute_difference_in_changes_between_members_as_percent_of_their_mean_size": 52.7}, "B2GP-PLYP-D3(BJ) against ωB97M-V": {"on_each_member's_sign": {"agree": 6, "disagree": 0}, "on_each_pair's_order": {"agree": 10, "disagree": 2, "too_close_to_tell": 3}, "mean_difference": 0.0917, "mean_absolute_difference_as_percent_of_the_mean_size": 2.5, "mean_absolute_difference_in_changes_between_members_as_percent_of_their_mean_size": 82.4}, "CCSD(T) against ωB97M-V": {"on_each_member's_sign": {"agree": 5, "disagree": 0}, "on_each_pair's_order": {"agree": 7, "disagree": 0, "too_close_to_tell": 3}, "mean_difference": -0.022, "mean_absolute_difference_as_percent_of_the_mean_size": 0.3, "mean_absolute_difference_in_changes_between_members_as_percent_of_their_mean_size": 11.9}}}, {"quantity": "the adiabatic electron affinity, in eV", "methods_and_checks": ["Single points in PySCF, in a triple-zeta basis with diffuse functions (quadruple zeta for CCSD(T)), on ωB97X-D3(BJ) structures, with a shared spin–orbit shift and, unless the value is vertical, zero-point energy. A member may never have been made. Each ion has the lowest form that any start reached. Other isomers weren't searched for, and may lie lower. The check that follows covers only the members that are marked as within it. On 36 measured adiabatic electron affinities of transition metals' compounds (mostly oxides and carbonyls, with only two halides), ωB97M-V is off by a mean of 0.20 eV (9.8%), which passes the limit of 12% that was set beforehand, as do its trends."], "members": [{"member": "FeCp(CO)2 (X = Cp)", "note": "The double hybrid lies 1.33 eV outside the other functionals' range for this value. Either side may be wrong, as where one determinant describes a species badly. In the reference determinant of B2GP-PLYP-D3(BJ), FeCp(CO)2 is a mixture of spins (⟨S²⟩ is 1.00, against 0.75 for a pure doublet), which makes B2GP-PLYP-D3(BJ) less sure.", "ωB97M-V": 1.02, "PBE0-D3(BJ)": 1.12, "r²SCAN-D4": 1.4, "B2GP-PLYP-D3(BJ)": 2.73}, {"member": "FeH(CO)2 (X = H)", "note": "The methods disagree on the spin of FeH(CO)2: the doublet is lower in r²SCAN-D4 and B2GP-PLYP-D3(BJ), by up to 0.33 eV. The relaxed FeH(CO)2 is taken as the quartet in every method. ωB97M-V is 0.38 eV from CCSD(T) for this value, so the main value is unsure. Its own record has more doubts.", "ωB97M-V": 1.48, "PBE0-D3(BJ)": 1.71, "r²SCAN-D4": 2.19, "B2GP-PLYP-D3(BJ)": 1.61, "CCSD(T)": 1.87}, {"member": "FeF(CO)2 (X = F)", "note": "The methods disagree on the spin of FeF(CO)2: the doublet is lower in r²SCAN-D4 and B2GP-PLYP-D3(BJ), by up to 0.37 eV. The relaxed FeF(CO)2 is taken as the quartet in every method. ωB97M-V is 0.39 eV from CCSD(T) for this value, so the main value is unsure. Its own record has more doubts.", "ωB97M-V": 1.64, "PBE0-D3(BJ)": 1.87, "r²SCAN-D4": 2.32, "B2GP-PLYP-D3(BJ)": 1.76, "CCSD(T)": 2.03}, {"member": "FeCl(CO)2 (X = Cl)", "note": "The methods disagree on the spin of FeCl(CO)2: the doublet is lower in r²SCAN-D4 and B2GP-PLYP-D3(BJ), by up to 0.22 eV. The relaxed FeCl(CO)2 is taken as the quartet in every method. ωB97M-V is 0.41 eV from CCSD(T) for this value, so the main value is unsure. Its own record has more doubts.", "ωB97M-V": 1.81, "PBE0-D3(BJ)": 2.05, "r²SCAN-D4": 2.53, "B2GP-PLYP-D3(BJ)": 1.92, "CCSD(T)": 2.22}, {"member": "FeBr(CO)2 (X = Br)", "note": "The methods disagree on the spin of FeBr(CO)2: the doublet is lower in r²SCAN-D4 and B2GP-PLYP-D3(BJ), by up to 0.14 eV. The relaxed FeBr(CO)2 is taken as the quartet in every method. ωB97M-V is 0.41 eV from CCSD(T) for this value, so the main value is unsure. Its own record has more doubts.", "ωB97M-V": 1.86, "PBE0-D3(BJ)": 2.1, "r²SCAN-D4": 2.57, "B2GP-PLYP-D3(BJ)": 1.96, "CCSD(T)": 2.27}, {"member": "FeI(CO)2 (X = I)", "note": "ωB97M-V is 0.40 eV from CCSD(T) for this value, so the main value is unsure. In ωB97M-V, FeI(CO)2⁻ is a mixture of spins (⟨S²⟩ is 2.40, against 2.00 for a pure triplet), and no energy is corrected for that.", "ωB97M-V": 1.93, "PBE0-D3(BJ)": 2.17, "r²SCAN-D4": 2.65, "B2GP-PLYP-D3(BJ)": 1.99, "CCSD(T)": 2.33}], "agreement": {"margin": 0.05, "all methods": {"on_each_member's_sign": {"agree": 6, "disagree": 0}, "on_each_pair's_order": {"agree": 8, "disagree": 5, "too_close_to_tell": 2}}, "PBE0-D3(BJ) against ωB97M-V": {"on_each_member's_sign": {"agree": 6, "disagree": 0}, "on_each_pair's_order": {"agree": 14, "disagree": 0, "too_close_to_tell": 1}, "mean_difference": 0.213, "mean_absolute_difference_as_percent_of_the_mean_size": 13.1, "mean_absolute_difference_in_changes_between_members_as_percent_of_their_mean_size": 12.6}, "r²SCAN-D4 against ωB97M-V": {"on_each_member's_sign": {"agree": 6, "disagree": 0}, "on_each_pair's_order": {"agree": 14, "disagree": 0, "too_close_to_tell": 1}, "mean_difference": 0.653, "mean_absolute_difference_as_percent_of_the_mean_size": 40.2, "mean_absolute_difference_in_changes_between_members_as_percent_of_their_mean_size": 31.1}, "B2GP-PLYP-D3(BJ) against ωB97M-V": {"on_each_member's_sign": {"agree": 6, "disagree": 0}, "on_each_pair's_order": {"agree": 8, "disagree": 5, "too_close_to_tell": 2}, "mean_difference": 0.372, "mean_absolute_difference_as_percent_of_the_mean_size": 22.9, "mean_absolute_difference_in_changes_between_members_as_percent_of_their_mean_size": 142.5}, "CCSD(T) against ωB97M-V": {"on_each_member's_sign": {"agree": 5, "disagree": 0}, "on_each_pair's_order": {"agree": 9, "disagree": 0, "too_close_to_tell": 1}, "mean_difference": 0.4, "mean_absolute_difference_as_percent_of_the_mean_size": 22.9, "mean_absolute_difference_in_changes_between_members_as_percent_of_their_mean_size": 5.4}}}, {"quantity": "the peak of the total cross section for ionisation by electrons, in Å²", "methods_and_checks": ["The binary-encounter-Bethe (BEB) model, on PySCF's Hartree–Fock orbitals with its threshold moved to DFT's ionisation energy, or on G₀W₀'s levels from ωB97X-D3(BJ). Both have core potentials beyond Ne. On 1 measured peak cross section of a transition metal's compound, BEB on Hartree–Fock's levels is off by 0.30 Å² (2.0%), but that is too few to judge."], "members": [{"member": "FeCp(CO)2 (X = Cp)", "note": "In the reference determinant of B2GP-PLYP-D3(BJ), FeCp(CO)2 is a mixture of spins (⟨S²⟩ is 1.00, against 0.75 for a pure doublet), which makes B2GP-PLYP-D3(BJ) less sure.", "BEB on Hartree–Fock's levels": 18.2, "BEB on G₀W₀'s levels": 21.6}, {"member": "FeH(CO)2 (X = H)", "note": "Hartree–Fock's electronic state is only partly like DFT's, so the sum on its levels is rougher than usual. The methods disagree on the spin of FeH(CO)2: the doublet is lower in r²SCAN-D4 and B2GP-PLYP-D3(BJ), by up to 0.33 eV. The relaxed FeH(CO)2 is taken as the quartet in every method. Its own record has more doubts.", "BEB on Hartree–Fock's levels": 8.4, "BEB on G₀W₀'s levels": 10.5}, {"member": "FeF(CO)2 (X = F)", "note": "The methods disagree on the spin of FeF(CO)2: the doublet is lower in r²SCAN-D4 and B2GP-PLYP-D3(BJ), by up to 0.37 eV. The relaxed FeF(CO)2 is taken as the quartet in every method. In the reference determinant of CCSD(T), FeF(CO)2 is a mixture of spins (⟨S²⟩ is 4.07, against 3.75 for a pure quartet), which makes CCSD(T) and B2GP-PLYP-D3(BJ) less sure.", "BEB on Hartree–Fock's levels": 8.7, "BEB on G₀W₀'s levels": 11.2}, {"member": "FeCl(CO)2 (X = Cl)", "note": "The methods disagree on the spin of FeCl(CO)2: the doublet is lower in r²SCAN-D4 and B2GP-PLYP-D3(BJ), by up to 0.22 eV. The relaxed FeCl(CO)2 is taken as the quartet in every method. In the reference determinant of B2GP-PLYP-D3(BJ), FeCl(CO)2 is a mixture of spins (⟨S²⟩ is 4.12, against 3.75 for a pure quartet), which makes B2GP-PLYP-D3(BJ) less sure.", "BEB on Hartree–Fock's levels": 10.9, "BEB on G₀W₀'s levels": 13.2}, {"member": "FeBr(CO)2 (X = Br)", "note": "The methods disagree on the spin of FeBr(CO)2: the doublet is lower in r²SCAN-D4 and B2GP-PLYP-D3(BJ), by up to 0.14 eV. The relaxed FeBr(CO)2 is taken as the quartet in every method. In the reference determinant of B2GP-PLYP-D3(BJ), FeBr(CO)2 is a mixture of spins (⟨S²⟩ is 4.08, against 3.75 for a pure quartet), which makes B2GP-PLYP-D3(BJ) less sure.", "BEB on Hartree–Fock's levels": 11.7, "BEB on G₀W₀'s levels": 14.0}, {"member": "FeI(CO)2 (X = I)", "BEB on Hartree–Fock's levels": 12.9, "BEB on G₀W₀'s levels": 15.1}], "agreement": {"BEB on G₀W₀'s levels against BEB on Hartree–Fock's levels": {"on_each_member's_sign": {"agree": 6, "disagree": 0}, "on_each_pair's_order": {"agree": 15, "disagree": 0}, "mean_difference": 2.47, "mean_absolute_difference_as_percent_of_the_mean_size": 20.9, "mean_absolute_difference_in_changes_between_members_as_percent_of_their_mean_size": 11.9}}}, {"quantity": "the mean static electronic polarisability, in Å³", "methods_and_checks": ["ωB97M-V without its VV10 term, in PySCF, with all electrons in x2c-TZVPPall and diffuse functions. The polarisability is the electronic part alone, from the dipole in small static fields. The check that follows covers only the members that are marked as within it. On 16 measured polarisabilities (of hydrides, halides, three metallocenes and OsO4), ωB97M-V is off by a mean of 0.31 Å³ (3.6%), which passes the limit of 6% that was set beforehand, as do its trends."], "members": [{"member": "FeCp(CO)2 (X = Cp)", "note": "In the reference determinant of B2GP-PLYP-D3(BJ), FeCp(CO)2 is a mixture of spins (⟨S²⟩ is 1.00, against 0.75 for a pure doublet), which makes B2GP-PLYP-D3(BJ) less sure.", "ωB97M-V": 16.3}, {"member": "FeH(CO)2 (X = H)", "note": "The methods disagree on the spin of FeH(CO)2: the doublet is lower in r²SCAN-D4 and B2GP-PLYP-D3(BJ), by up to 0.33 eV. The relaxed FeH(CO)2 is taken as the quartet in every method. In the reference determinant of B2GP-PLYP-D3(BJ), FeH(CO)2 is a mixture of spins (⟨S²⟩ is 4.09, against 3.75 for a pure quartet), which makes B2GP-PLYP-D3(BJ) less sure.", "ωB97M-V": 10.6}, {"member": "FeF(CO)2 (X = F)", "note": "The methods disagree on the spin of FeF(CO)2: the doublet is lower in r²SCAN-D4 and B2GP-PLYP-D3(BJ), by up to 0.37 eV. The relaxed FeF(CO)2 is taken as the quartet in every method. In the reference determinant of CCSD(T), FeF(CO)2 is a mixture of spins (⟨S²⟩ is 4.07, against 3.75 for a pure quartet), which makes CCSD(T) and B2GP-PLYP-D3(BJ) less sure.", "ωB97M-V": 9.52}, {"member": "FeCl(CO)2 (X = Cl)", "note": "The methods disagree on the spin of FeCl(CO)2: the doublet is lower in r²SCAN-D4 and B2GP-PLYP-D3(BJ), by up to 0.22 eV. The relaxed FeCl(CO)2 is taken as the quartet in every method. In the reference determinant of B2GP-PLYP-D3(BJ), FeCl(CO)2 is a mixture of spins (⟨S²⟩ is 4.12, against 3.75 for a pure quartet), which makes B2GP-PLYP-D3(BJ) less sure.", "ωB97M-V": 11.7}, {"member": "FeBr(CO)2 (X = Br)", "note": "The methods disagree on the spin of FeBr(CO)2: the doublet is lower in r²SCAN-D4 and B2GP-PLYP-D3(BJ), by up to 0.14 eV. The relaxed FeBr(CO)2 is taken as the quartet in every method. In the reference determinant of B2GP-PLYP-D3(BJ), FeBr(CO)2 is a mixture of spins (⟨S²⟩ is 4.08, against 3.75 for a pure quartet), which makes B2GP-PLYP-D3(BJ) less sure.", "ωB97M-V": 13.0}, {"member": "FeI(CO)2 (X = I)", "ωB97M-V": 15.1}]}]}